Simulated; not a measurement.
{"formula": "KCr3O8", "space_group": "C2/m", "property": "effective masses", "method": {"name": "r²SCAN+U without spin–orbit coupling or phonons, as the bare bands' conductivity masses, averaged over each edge's carriers at 300 K", "program": "The DFT code and BoltzTraP2 26.3.1"}, "notes": ["A carrier's mass is the harmonic mean over directions.", "The distance to the next band is the least at one k-point, among the states within 0.1 eV of the edge.", "The masses are averaged over magnetic domains.", "The moments are held in their order, which a real crystal may have lost at 300 K. Another order, even of nearly the same energy, can halve or double a heavy mass.", "Values are capped at 50 mₑ. A heavier mass is only rough, and the interpolation's noise can make it far too light.", "These masses can depend strongly on the U, and with the same U two codes differed by a quarter in one of our tests. Real carriers in such a crystal may hop as small polarons, which are left out.", "The remaining notes are on the crystal's structure and ground state.", "In our tests on oxides, the gap in r²SCAN with a U missed measured ones by 0.5 eV on average, and was about as often too wide as too narrow.", "r²SCAN+U can choose the wrong magnetic order, or give one to a crystal that really has none."], "caution": "Some of these results are doubtful; see the notes after them.", "values": {"electron_mass_mₑ": 5.0, "electron_masses_by_direction_mₑ": {"along b": 2.5, "at 18° from [10−1]": 7.6, "at 21° from the normal to the ab plane": 15}, "electron_density_of_states_mass_mₑ": 5.5, "effective_density_of_conduction_states_at_300_K_per_cm3": 3.2e+20, "distance_to_the_next_conduction_band_of_its_spin_eV": 0.05, "hole_mass_mₑ": 14, "hole_masses_by_direction_mₑ": {"along b": 8.1, "at 2° from a": 12, "at 2° from the normal to the ab plane": "over 50"}, "hole_density_of_states_mass_mₑ": 11, "effective_density_of_valence_states_at_300_K_per_cm3": 9.7e+20, "distance_to_the_next_valence_band_of_its_spin_eV": 0.05}, "structure": {"cell": {"a": 8.557, "b": 5.449, "c": 7.655, "beta": 95.12}, "sites": [["K", "2a", 0, 0, 0], ["Cr", "2c", 0, 0, 0.5], ["Cr", "4i", 0.374, 0, 0.7043], ["O", "4i", 0.2258, 0, 0.5537], ["O", "4i", 0.3167, 0, 0.897], ["O", "8j", 0.0179, 0.2489, 0.3183]], "relaxed_in": "r²SCAN+U (U = 1 eV on Cr)", "starting_structure": "a measured one from the Crystallography Open Database"}, "ground_state": {"method": "r²SCAN+U", "program": "dft", "energy_above_hull_meV_per_atom": 0, "magnetic_order": "antiferromagnetic"}, "notes_on_the_results": {"notes": ["Holes: 8.12 mₑ along b, 12.4 at 2° from a and 62 at 2° from the normal to the ab plane, with a harmonic mean of 13.6. Their density-of-states mass, with all bands and valleys, is 11.5 mₑ. At the edge's own wavevector, the next band of its spin lies 0.09 eV lower. Among the states within 0.1 eV of the edge, that vertical distance falls to about 0.05 eV.", "The magnetic cell is twice as large as the crystal's primitive cell. That folds the bands, so the next band can be the same one, brought from another wavevector."], "on_the_method": {"known_error": "We have no test on magnets or on bands as narrow as its electrons' and holes', whose masses depend strongly on the functional and the U, and whose real carriers often hop as small polarons."}}, "run_times": {"this_property": ["r²SCAN+U single point with band energies, 5 runs (24 atoms, 120 k-points, spin-polarised): from 27 s (bands at 82 k-points) to 93 s (bands at 310 k-points) on 16 vCPUs (AMD EPYC), summing to 5.0 min.", "BoltzTraP2, band interpolation and Boltzmann transport (24 atoms, 16 bands, 418 irreducible k-points): 9 s on 4 vCPUs (AMD EPYC).", "Together these used 80 vCPU-minutes."]}}